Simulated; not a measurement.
{"formula": "Hf2MnCo2", "space_group": "Immm", "property": "orbital make-up of the electronic states", "method": {"name": "r²SCAN, with Löwdin's projections of the states", "program": "our DFT code", "known_error": "In our tests on 61 crystals, our DFT code and VASP agreed within 0.05 eV on a centre and 1 point on a share nine times in ten, but another choice of orbitals often changes a share by 10 to 60% of itself, and typically moves a centre by 0.1 eV, or by 0.3 for an early metal's d and 0.7 for a metal's p."}, "notes": ["Our DFT code projects the states on free atoms' orbitals, made orthogonal by Löwdin's method, and our own script averages over energy, so counts and shares are approximate.", "A shell's centre is the mean energy of the middle 80% of its filled states, over all its element's atoms, and its marks are the means around their 10% and 90% points. Its count includes its share of the bonds, so a formally empty shell has one too.", "Energies are from the Fermi level, and states are counted down to −12 eV, or −17 for Hf 5d. A shell may have gaps between its marks, so its centre is a mean and needn't be a level. Weight in a distant band can pull a mark far out, and the centre too.", "Densities of states are of both spins, and are converged to about 5%, except beside narrow peaks and in dips. Those at the Fermi level are averaged over about 0.1 eV, so beside a steep edge they take in its tail.", "The rest of the states lies in shells that aren't named, such as most elements' outer s, or in no orbital, as between the atoms. Most metals' empty p shells aren't projected on, so their neighbours' counts and shares take in part of that weight.", "These states are calculated without spin–orbit coupling, which would split Hf 5d.", "The remaining notes are on the crystal's structure and ground state.", "r²SCAN puts the magnetic metals Cr, Fe and Co too low in energy beside many of their compounds, so one that has been made can seem unstable, most of all where that element is among its competing phases.", "r²SCAN can give a metal moments that are too large, or that the real one lacks, and can choose the wrong order."], "caution": "The crystal's structure or ground state is in some doubt; see the notes after the results.", "values": {"filled_shells": {"Hf 5d": {"electrons_per_atom": 3.1, "centre_eV": -2.39, "lower_mark_eV": -4.4, "upper_mark_eV": -0.5}, "Mn 3d": {"electrons_per_atom": 5.6, "centre_eV": -2.7, "lower_mark_eV": -4.1, "upper_mark_eV": -1.0}, "Co 3d": {"electrons_per_atom": 7.9, "centre_eV": -2.04, "lower_mark_eV": -3.5, "upper_mark_eV": -0.8}}, "states_at_the_fermi_level_per_eV_per_atom": 0.67, "mean_states_per_eV_per_atom_in_ranges_from_the_fermi_level": {"−1.5 to 0 eV": 1.1, "−0.3 to 0 eV": 0.72, "0 to 0.3 eV": 0.67, "0 to 1.5 eV": 0.88}, "shares_at_the_fermi_level_percent": {"Hf 5d": 38, "Co 3d": 34, "Mn 3d": 13, "the rest": 16}, "states_at_the_fermi_level_per_eV_per_atom_of_its_element": {"Hf 5d": 0.63, "Mn 3d": 0.42, "Co 3d": 0.56}}, "structure": {"cell": {"a": 3.961, "b": 5.181, "c": 7.54}, "sites": [["Hf", "4i", 0, 0, 0.295], ["Mn", "2b", 0, 0.5, 0.5], ["Co", "4g", 0, 0.272, 0]], "relaxed_in": "r²SCAN", "starting_structure": "a calculated one from the Alexandria database"}, "ground_state": {"method": "r²SCAN", "program": "our DFT code", "energy_above_hull_meV_per_atom": 107, "magnetic_order": "antiferromagnetic"}, "notes_on_the_results": {"notes": ["Within 1.5 eV of the Fermi level the density of states, per eV and atom and averaged over about 0.1 eV, is highest (2.00) at the lower end of that range. Within 1.5 eV of the Fermi level it is lowest (0.62) at +0.10 eV.", "The remaining notes are on the crystal's structure and ground state.", "In its magnetic order, a distortion strains the crystal by up to 0.9% and shifts atoms by up to 0.02 Å, which is averaged out in the structure that is given."]}, "run_times": {"this_property": ["Our DFT code, r²SCAN single point with density of states (10 atoms, 10×10×10 k-mesh, 18×18×18 k-mesh for the density of states, spin-polarised): 3.2 min on 16 vCPUs (AMD EPYC)."]}}